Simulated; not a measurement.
{"formula": "SiC", "space_group": "F-43m", "property": "second-order optical susceptibility", "method": {"name": "r²SCAN perturbation theory to third order, for the electrons at low frequency with the ions held", "program": "The DFT code, with our own scripts for the figures over directions", "known_error": "In our tests on 17 crystals with gaps over 1.5 eV in r²SCAN, a main entry was typically 15% from the one measured with infrared light and at worst 3 times it, in NaNO₂, and small entries were far rougher."}, "notes": ["The response has local fields but no excitons, and keeps r²SCAN's own gap, which is about 2.2 eV on its k-mesh, though a mesh can miss the band edges.", "d is half of χ⁽²⁾, in Voigt's notation with x, y and z along a, b and c. Symmetry, and Kleinman's at low frequency, gives the entries that aren't listed, and all change sign in the inverted crystal.", "A powder's d is Kurtz and Perry's root mean square over orientations, which ignores phase matching. The largest d is a size, without its sign.", "Miller's ratio is the powder's d over the cube of the mean linear susceptibility.", "A direction in square brackets is a lattice vector's.", "The remaining notes are on the crystal's structure and ground state.", "The gap in r²SCAN is typically 20 to 30% too narrow, by our tests."], "caution": "The crystal's structure or ground state is in some doubt; see the notes after the results.", "structure": {"cell": {"a": 4.356}, "sites": [["Si", "4a", 0, 0, 0], ["C", "4c", 0.25, 0.25, 0.25]], "relaxed_in": "r²SCAN", "starting_structure": "a measured one from the Crystallography Open Database"}, "values": {"powder_d_pm_per_V": 8.0, "largest_d_with_pump_and_harmonic_polarised_alike_pm_per_V": 10.9, "light_polarised_for_that_d": "along [111]", "d_pm_per_V": {"d14": 9.47}, "refractive_index": 2.554, "miller_ratio_pm_per_V": 0.048}, "measured": ["Measured: refractive index 2.639 (3C, at 633 nm, 300 K, electro-optic coefficient measurement).", "Measured: refractive index 2.576 (β, polycrystal, at 1152 nm, CVD).", "Measured: refractive index 2.6264 (cubic, at 691 nm, 300 K, high purity, defect free)."], "ground_state": {"method": "r²SCAN", "program": "dft", "energy_above_hull_meV_per_atom": 0, "magnetic_order": "none"}, "notes_on_the_results": {"notes": ["The remaining notes are on the crystal's structure and ground state.", "One structure of this formula that might lie lower, SiC (space group R3m, with 98 atoms in its primitive cell), went uncalculated, so the energy above the hull may be too low."]}, "run_times": {"this_property": ["r²SCAN DFPT Raman tensors and χ⁽²⁾ with their ground state (2 atoms, 5×5×5 k-mesh, 12×12×12 k-mesh for the field's response in a reduced basis): 46 s on 16 vCPUs (Intel Xeon)."]}}